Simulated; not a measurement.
{"property": "hyperfine couplings of a paramagnetic defect, as ESR and ENDOR would see them", "host": "α-quartz SiO₂", "formula": "SiO2", "defect": "Al on a site of Si next to Hf on a site of Si", "symbol": "Al_Si–Hf_Si", "charge": 0, "spin_S": "1/2", "method": "Every coupling is calculated by DFT, and not measured, in the plane-wave PAW program VASP 6.6.1 (a patched build), with the tensors as in Szász, Hornos, Marsman and Gali (Phys. Rev. B 88, 075202). Each is under its method's name: the screened hybrid HSE06; DD-PBE0, an unscreened hybrid with a share of 1/ε∞ = 0.417 of exact exchange (with ε∞ from r²SCAN in our DFT code); the meta-GGA r²SCAN; or the GGA PBEsol. With less exact exchange a trapped carrier tends to spread further. The cell has 144 sites, on r²SCAN's lattice from our DFT code, with the Γ point alone, a cutoff of 400 eV and the PAW files Al_GW, Hf_sv, O and Si_GW. The starting structure and the spin came from an earlier search over sites, shapes and spins, in r²SCAN and HSE06 in our DFT code. HSE06 relaxed it at that spin, aiming at forces under 0.05 eV/Å. Each method was then made self-consistent at that one structure and spin, from HSE06's orbitals. The contact term includes VASP's perturbative term for the core's polarisation at O, which VASP finds with a GGA's potential in every method. It leaves out the frozen core's polarisation at Al, Hf and Si. No quadrupole coupling is given for Hf, as the field gradient there depends too much on the PAW file or on spin–orbit coupling. The calculation is scalar-relativistic, with no spin–orbit coupling, and so has no g shift and no orbital term. It has no vibrations either. Nuclear spins, moments and abundances are from EasySpin's table, after Stone (IAEA INDC(NDS)-0658 and 0650).", "lab_check": "For nuclei other than transition-metal guests' own, the method passed its check against 73 measured couplings of 45 centres: HSE06's median error in a coupling's size was 7%, with 65 within 30%. DD-PBE0's was 7%, r²SCAN's 10% and PBEsol's 19%. HSE06's median error in 16 measured quadrupole couplings' sizes was 8%, and 58 of 71 centres had the point group of their source's model. Signs weren't checked, and many of the measured values were read from abstracts or from others' tables. Another 8 measured centres have no finished calculation.", "known_error": "In tests in HSE06 on a few centres, the largest coupling of the atom with the most spin changed by up to 7% in a cell twice as large (5 centres, in SiC, AlN, Si₃N₄ and HfO₂), by up to 3% with a higher cutoff and finer grids (9 centres), and by under 1% when relaxed further (10). In the first two of those tests, weaker couplings changed by up to 11% and 6%. All of those were at the Γ point. For five more centres in smaller cells of InGaZnO₄, In₂O₃ and ZnO, three of them at a mean-value point, the higher cutoff and finer grids changed none by over 4%. In narrower gaps the spin reaches further, and the errors are larger: for Se⁺ in Si, in PBEsol, 512 sites on a mesh changed the nearest Si's coupling by about 20%, and a weaker one by over a factor of two. Each PAW file was tested on a few small radicals or free ions, against all-electron X2C in PySCF in the same functional, with the coupling's operator by our own code. Each isotope below has VASP's error in a for the worst test with s-like spin, and for the worst with pure p or d spin, whose a comes from polarisation alone, where there was such a test. Those errors are percentages of the all-electron HSE06 value, and a positive one lies on the side away from zero. With p or d spin, much of r²SCAN's and PBEsol's difference from HSE06 in a is this error in the core's treatment, so b and the atoms' spins compare the functionals more fairly. The field gradients weren't tested in that way. Quadrupole couplings of B, Zn, Ga, Ge and In may be somewhat off. Searching 61 defects again, with three times the random moves, found a lower state at 7 of their 183 stable charges (4%).", "definitions": "Couplings are for H = S·A·I, with the state's whole spin S, and include the sign of the isotope's magnetic moment. The isotropic part a is the contact term. The axial part b is half of the dipolar principal value of largest size, so an axial tensor has a + 2b along its axis and a − b across it. At g = 2, 28.0 MHz splits a line by 1 mT. Vzz is the electric field gradient's principal value of largest size, and η is |Vxx − Vyy|/|Vzz|. In the methods other than HSE06, b and Vzz are from the principal values whose axes lie nearest to HSE06's. An atom's spin is the net spin, in electrons, of all the space that is nearer to it than to any other atom, so a vacancy's is shared among its neighbours. The parts by angular momentum are those within its PAW sphere, which misses much of a diffuse orbital and can take in some of a neighbour's. Places are in Å from the defect's middle. They and the axes are in the Cartesian frame of the primitive cell below. A small v is a vacancy.", "notes": ["DD-PBE0 gathers the spin more tightly, and has a force of 0.8 eV/Å at this structure. In a host that screens so weakly HSE06 can still spread a hole too far.", "The quadrupole coupling of Al may be somewhat too small, through its PAW file."], "structure_in_HSE06": {"in_words": "One Al lies 0.48 Å from a 4-fold site of Si, with 4 O at 1.68 to 1.79 Å. One Hf lies 0.30 Å from a 4-fold site of Si, with 4 O at 1.90 to 2.01 Å. Those two atoms are 3.34 Å apart.", "atoms_as_element_x_y_z_spin": ["Al -0.38 1.34 0.92 -0.01", "Hf 0.38 -1.34 -0.92 0.00", "O -0.91 2.72 0.11 0.02", "O 1.27 1.15 1.29 0.00", "O -1.32 0.50 2.11 0.27", "O -0.89 0.03 -0.19 0.67", "O -0.55 -2.77 -1.75 0.00", "O 1.57 -2.06 0.36 0.01", "O 1.50 -0.63 -2.29 0.00"]}, "spin_on_all_atoms_by_element": {"HSE06": {"Al": -0.01, "Hf": 0.0, "O": 1.02, "Si": 0.0}, "DD-PBE0": {"Al": -0.01, "Hf": 0.0, "O": 1.02, "Si": 0.0}, "r²SCAN": {"Al": -0.01, "Hf": -0.01, "O": 1.02, "Si": 0.0}, "PBEsol": {"Al": -0.01, "Hf": 0.0, "O": 1.01, "Si": 0.0}}, "isotopes": {"²⁷Al": {"I": "5/2", "γ/2π_MHz/T": 11.103, "Q_barn": 0.1466, "natural_abundance_percent": 100.0, "tests_on_radicals": {"with s-like spin": {"all_electron_a_in_HSE06_MHz": 640, "VASP's_error_percent": {"HSE06": -1, "r²SCAN": -5, "PBEsol": 0}}, "with pure p spin": {"all_electron_a_in_HSE06_MHz": -118, "VASP's_error_percent": {"HSE06": 4, "r²SCAN": 11, "PBEsol": -4}}, "VASP's_error_in_b_in_HSE06_percent": 0}}, "¹⁷⁷Hf": {"I": "7/2", "γ/2π_MHz/T": 1.728, "Q_barn": 3.37, "natural_abundance_percent": 18.6, "tests_on_radicals": {"with pure d spin": "none", "with s-like spin": {"all_electron_a_in_HSE06_MHz": 511, "VASP's_error_percent": {"HSE06": 10, "r²SCAN": 10, "PBEsol": 12}}, "VASP's_error_in_b_in_HSE06_percent": -7}}, "¹⁷O": {"I": "5/2", "γ/2π_MHz/T": -5.774, "Q_barn": -0.0256, "natural_abundance_percent": 0.038, "tests_on_radicals": {"with s-like spin": {"all_electron_a_in_HSE06_MHz": -275, "VASP's_error_percent": {"HSE06": 3, "r²SCAN": 15, "PBEsol": 6}}, "with pure p spin": {"all_electron_a_in_HSE06_MHz": -58.8, "VASP's_error_percent": {"HSE06": 5, "r²SCAN": 69, "PBEsol": 19}}, "VASP's_error_in_b_in_HSE06_percent": 2}}, "²⁹Si": {"I": "1/2", "γ/2π_MHz/T": -8.465, "natural_abundance_percent": 4.6832, "tests_on_radicals": {"with s-like spin": {"all_electron_a_in_HSE06_MHz": -416, "VASP's_error_percent": {"HSE06": 1, "r²SCAN": -5, "PBEsol": 2}}, "with pure p spin": {"all_electron_a_in_HSE06_MHz": -145, "VASP's_error_percent": {"HSE06": 3, "r²SCAN": -15, "PBEsol": 8}}, "VASP's_error_in_b_in_HSE06_percent": -1}}}, "about_the_shells": "No symmetry was imposed on the runs. The approximate point group has those of the crystal's operations that keep the nearby atoms within 0.07 Å (0.2 Å in a flexible network, if its bonds match), and the main spins and their couplings within 15%, in HSE06 or on a mesh if one was run. Spins and tensors are averaged over it, since the supercell and its k-point often have less symmetry than the defect. Where they split like nuclei by more than that, the group found is too low. A shell is the nuclei of one element that lie about as far from the defect's middle and whose principal values match within about 5% of the largest, by symmetry or by chance. Its values are their mean, and its place, neighbours and axis are those of one of them. Only the defect's own atoms, those with the most spin and the most strongly coupled are given, and none that lies nearly as close to the defect's image in the next cell. The values are for one frozen structure, whose spin can be gathered on fewer atoms than ESR finds. A real centre that hops or tunnels between like distortions shows their average, and one on another of the host's sites may differ.", "approximate_point_group": "C1", "shells": [{"nucleus": "²⁷Al", "count": 1, "role": "the defect's own", "place_Å": "-0.38 1.34 0.92", "from_the_nearest_atom_with_the_most_spin_Å": 1.79, "neighbours": "4 O at 1.68 to 1.79 Å", "spin_on_each_atom": {"HSE06": -0.012, "DD-PBE0": -0.013, "r²SCAN": -0.012, "PBEsol": -0.009}, "spin_in_its_sphere_in_HSE06": {"s": -0.003, "p": -0.007, "d": -0.003}, "isotropic_a_MHz": {"HSE06": -28.2, "DD-PBE0": -29.3, "r²SCAN": -27.7, "PBEsol": -24.7}, "axial_b_MHz": {"HSE06": 0.66, "DD-PBE0": 0.95, "r²SCAN": 0.5, "PBEsol": 0.55}, "principal_values_in_HSE06_MHz": [-29.1, -28.6, -26.8], "axis_of_b_in_HSE06": "0.29 0.70 0.66", "quadrupole_coupling_eQVzz/h_MHz": {"HSE06": 14.7, "DD-PBE0": 15.6, "r²SCAN": 13.7, "PBEsol": 13.4}, "η_in_HSE06": 0.63}, {"nucleus": "¹⁷⁷Hf", "count": 1, "role": "the defect's own", "place_Å": "0.38 -1.34 -0.92", "from_the_nearest_atom_with_the_most_spin_Å": 2.01, "neighbours": "4 O at 1.90 to 2.01 Å", "spin_on_each_atom": {"HSE06": -0.003, "DD-PBE0": -0.003, "r²SCAN": -0.005, "PBEsol": -0.002}, "spin_in_its_sphere_in_HSE06": {"s": -0.001, "p": 0.002, "d": -0.008}, "isotropic_a_MHz": {"HSE06": -19.3, "DD-PBE0": -23.9, "r²SCAN": -19.9, "PBEsol": -17.9}, "axial_b_MHz": {"HSE06": 5.33, "DD-PBE0": 5.41, "r²SCAN": 5.25, "PBEsol": 5.28}, "principal_values_in_HSE06_MHz": [-25.1, -24.1, -8.6], "axis_of_b_in_HSE06": "-0.24 0.82 -0.51"}, {"nucleus": "¹⁷O", "count": 1, "role": "the one with the most spin in HSE06", "place_Å": "-0.89 0.03 -0.19", "neighbours": "1 Al at 1.79 Å and 1 Hf at 2.01 Å", "spin_on_each_atom": {"HSE06": 0.674, "DD-PBE0": 0.794, "r²SCAN": 0.597, "PBEsol": 0.509}, "spin_in_its_sphere_in_HSE06": {"s": 0.01, "p": 0.542}, "isotropic_a_MHz": {"HSE06": -45.3, "DD-PBE0": -58.2, "r²SCAN": -74.2, "PBEsol": -23.5}, "core's_part_of_a_in_HSE06_MHz": 85.7, "axial_b_MHz": {"HSE06": -101, "DD-PBE0": -118, "r²SCAN": -90.2, "PBEsol": -74.5}, "principal_values_in_HSE06_MHz": [-248, 56.6, 55.5], "axis_of_b_in_HSE06": "-0.27 -0.38 0.88", "quadrupole_coupling_eQVzz/h_MHz": {"HSE06": -11.9, "DD-PBE0": -14.2, "r²SCAN": -10.4, "PBEsol": -8.44}, "η_in_HSE06": 0.15}, {"nucleus": "¹⁷O", "count": 1, "place_Å": "-1.32 0.50 2.11", "from_the_nearest_atom_with_the_most_spin_Å": 2.38, "neighbours": "1 Si at 1.62 Å and 1 Al at 1.73 Å", "spin_on_each_atom": {"HSE06": 0.271, "DD-PBE0": 0.182, "r²SCAN": 0.293, "PBEsol": 0.298}, "spin_in_its_sphere_in_HSE06": {"s": 0.007, "p": 0.236}, "isotropic_a_MHz": {"HSE06": -36.8, "DD-PBE0": -41.7, "r²SCAN": -47.4, "PBEsol": -20.9}, "core's_part_of_a_in_HSE06_MHz": 38.1, "axial_b_MHz": {"HSE06": -45.6, "DD-PBE0": -32.4, "r²SCAN": -48.5, "PBEsol": -47.1}, "principal_values_in_HSE06_MHz": [-128, 9.09, 8.42], "axis_of_b_in_HSE06": "0.09 0.53 0.85", "quadrupole_coupling_eQVzz/h_MHz": {"HSE06": 3.91, "DD-PBE0": 3.0, "r²SCAN": 3.98, "PBEsol": 3.95}, "η_in_HSE06": 0.71}, {"nucleus": "²⁹Si", "count": 1, "place_Å": "-2.85 0.65 2.61", "from_the_nearest_atom_with_the_most_spin_Å": 3.48, "neighbours": "4 O at 1.60 to 1.62 Å", "spin_on_each_atom": {"HSE06": -0.001, "DD-PBE0": -0.001, "r²SCAN": -0.002, "PBEsol": 0.0}, "spin_in_its_sphere_in_HSE06": {"s": -0.002, "p": -0.002, "d": 0.002}, "isotropic_a_MHz": {"HSE06": 13.4, "DD-PBE0": 9.55, "r²SCAN": 16.1, "PBEsol": 14.2}, "axial_b_MHz": {"HSE06": -0.84, "DD-PBE0": -0.67, "r²SCAN": -0.75, "PBEsol": -0.78}, "principal_values_in_HSE06_MHz": [14.5, 14.1, 11.8], "axis_of_b_in_HSE06": "0.98 -0.04 -0.20"}, {"nucleus": "¹⁷O", "count": 1, "place_Å": "-2.84 1.77 3.78", "from_the_nearest_atom_with_the_most_spin_Å": 4.75, "neighbours": "2 Si at 1.61 to 1.62 Å", "spin_on_each_atom": {"HSE06": 0.024, "DD-PBE0": 0.011, "r²SCAN": 0.038, "PBEsol": 0.048}, "spin_in_its_sphere_in_HSE06": {"p": 0.022}, "isotropic_a_MHz": {"HSE06": -0.32, "DD-PBE0": -0.6, "r²SCAN": -2.65, "PBEsol": -0.17}, "core's_part_of_a_in_HSE06_MHz": 3.74, "axial_b_MHz": {"HSE06": -4.54, "DD-PBE0": -2.34, "r²SCAN": -6.76, "PBEsol": -8.02}, "principal_values_in_HSE06_MHz": [-9.4, 4.26, 4.19], "axis_of_b_in_HSE06": "0.82 -0.37 -0.44", "quadrupole_coupling_eQVzz/h_MHz": {"HSE06": -5.08, "DD-PBE0": -5.32, "r²SCAN": -4.72, "PBEsol": -4.6}, "η_in_HSE06": 0.37}, {"nucleus": "²⁹Si", "count": 1, "place_Å": "-1.84 2.90 4.36", "from_the_nearest_atom_with_the_most_spin_Å": 5.46, "neighbours": "4 O at 1.60 to 1.62 Å", "spin_on_each_atom": {"HSE06": 0.0, "DD-PBE0": 0.0, "r²SCAN": 0.0, "PBEsol": 0.0}, "isotropic_a_MHz": {"HSE06": 0.76, "DD-PBE0": 0.44, "r²SCAN": 1.28, "PBEsol": 1.36}, "axial_b_MHz": {"HSE06": -0.23, "DD-PBE0": -0.17, "r²SCAN": -0.28, "PBEsol": -0.33}, "principal_values_in_HSE06_MHz": [1.0, 0.96, 0.31], "axis_of_b_in_HSE06": "-0.12 0.71 0.70"}, {"nucleus": "²⁹Si", "count": 1, "place_Å": "2.13 -3.48 0.85", "from_the_nearest_atom_with_the_most_spin_Å": 4.75, "neighbours": "4 O at 1.60 to 1.62 Å", "spin_on_each_atom": {"HSE06": 0.0, "DD-PBE0": 0.0, "r²SCAN": 0.0, "PBEsol": 0.0}, "isotropic_a_MHz": {"HSE06": 0.6, "DD-PBE0": 0.5, "r²SCAN": 1.0, "PBEsol": 1.06}, "axial_b_MHz": {"HSE06": -0.13, "DD-PBE0": -0.13, "r²SCAN": -0.12, "PBEsol": -0.12}, "principal_values_in_HSE06_MHz": [0.75, 0.71, 0.35], "axis_of_b_in_HSE06": "-0.62 0.77 -0.13"}], "agreement_between_methods": {"about": "Each is against HSE06. The overlap is 1 − Σ|s − s′|/Σ(|s| + |s′|) over all atoms, and is 1 where their spins are the same. The counts and the mean are over the shells above that have a principal value of 5 MHz or more in HSE06, and the mean is of the changes' sizes, in the principal value whose axis lies nearest to that of HSE06's largest.", "DD-PBE0": {"overlap_of_the_atoms'_spins": 0.88, "shells_with_the_same_sign_of_a": "6 of 6", "same_strongest_shell": true, "mean_change_in_the_largest_principal_value_percent": 22}, "r²SCAN": {"overlap_of_the_atoms'_spins": 0.92, "shells_with_the_same_sign_of_a": "6 of 6", "same_strongest_shell": true, "mean_change_in_the_largest_principal_value_percent": 18}, "PBEsol": {"overlap_of_the_atoms'_spins": 0.84, "shells_with_the_same_sign_of_a": "6 of 6", "same_strongest_shell": true, "mean_change_in_the_largest_principal_value_percent": 23}}, "host_crystal": {"space_group": "P3_221", "primitive_cell_Å": ["4.9192 0.0000 0.0000", "-2.4596 4.2602 0.0000", "0.0000 0.0000 5.4160"], "supercell_matrix": [[-2, 1, 0], [-2, -3, 0], [2, 1, 2]], "nearest_image_Å": 13}, "run_times": ["a rough start in PBEsol or PBEsol+U, an HSE06 relaxation, and the couplings in HSE06 and then in the three other methods, in VASP (144 atoms): 6,141 s on 16 vCPUs (AMD EPYC)."]}